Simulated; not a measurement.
{"formula": "Cu2As2O7", "space_group": "C2/m", "property": "infrared spectrum", "method": {"name": "r²SCAN, from the harmonic vibrations at Γ and the Born charges, with those charges from Berry phases, and with the electronic permittivity in HSE06", "program": "dft", "known_error": "In our tests of r²SCAN on 200 measured infrared and Raman lines of 41 crystals, half of the frequencies were within 1.6% and nine in ten within 7%, soft ones worst, but no intensity was compared with a measurement; none of those tests was on a magnet."}, "notes": ["In our tests HSE06's electronic permittivity was 5% below the measured one in MnO, and 7 to 25% below PBEsol+U's in four oxides.", "By symmetry, the optical modes are 8Ag + 7Bg, seen in Raman spectra alone; and 6Au + 9Bu, seen in infrared spectra alone.", "Only a few kinds of bond are examined in naming a mode's motion, so it may also stretch others.", "The lines are at their harmonic, transverse frequencies, and a negative one is imaginary. Stability away from Γ wasn't calculated. Intensities are areas, averaged over directions and for a mole of the formula as it's written. A relative one has the largest as 100, and is null where symmetry forbids the line. Brackets give the direction of the field that is absorbed. Only the main shares of the kinetic energy are given.", "The remaining notes are on the crystal's structure and ground state.", "A real form can lie above another if it is made at high pressure or temperature. DFT can also misrank two forms, as r²SCAN puts rutile above anatase, and hcp Co above bcc.", "r²SCAN can choose the wrong magnetic order, or give one to a crystal that really has none."], "caution": "Some of these results are doubtful; see the notes after them.", "values": {"infrared_active_lines": 15, "strongest_line_cm-1": null, "as_calculated_for_the_unstable_structure": {"strongest_line_cm-1": 869, "its_intensity_km_per_mol": 1452, "total_intensity_km_per_mol": 6968, "highest_polar_longitudinal_frequency_cm-1": 1029, "lines": [{"frequency_cm-1": -77, "symmetry": "Au (∥ b)", "relative_intensity": 0, "raman_active": false, "kinetic_energy": "O 93%", "motion": "bends As₂O₇ groups"}, {"frequency_cm-1": -56, "symmetry": "Bu (⊥ b)", "relative_intensity": 4, "raman_active": false, "kinetic_energy": "O 77%, Cu 17%", "motion": "bends As₂O₇ groups"}, {"frequency_cm-1": 63, "symmetry": "Bg", "relative_intensity": null, "raman_active": true, "kinetic_energy": "Cu 93%"}, {"frequency_cm-1": 109, "symmetry": "Bu (⊥ b)", "relative_intensity": 4, "raman_active": false, "kinetic_energy": "Cu 53%, O 30%, As 17%"}, {"frequency_cm-1": 138, "symmetry": "Bg", "relative_intensity": null, "raman_active": true, "kinetic_energy": "Cu 47%, As 35%, O 18%"}, {"frequency_cm-1": 150, "symmetry": "Bg", "relative_intensity": null, "raman_active": true, "kinetic_energy": "O 69%, Cu 21%", "motion": "turns As₂O₇ groups"}, {"frequency_cm-1": 168, "symmetry": "Au (∥ b)", "relative_intensity": 9, "raman_active": false, "kinetic_energy": "O 90%", "motion": "bends As₂O₇ groups"}, {"frequency_cm-1": 177, "symmetry": "Ag", "relative_intensity": null, "raman_active": true, "kinetic_energy": "Cu 42%, As 39%, O 19%"}, {"frequency_cm-1": 249, "symmetry": "Bu (⊥ b)", "relative_intensity": 30, "raman_active": false, "kinetic_energy": "O 66%, Cu 20%", "motion": "bends As₂O₇ groups"}, {"frequency_cm-1": 262, "symmetry": "Ag", "relative_intensity": null, "raman_active": true, "kinetic_energy": "O 81%, As 19%", "motion": "bends As₂O₇ groups"}, {"frequency_cm-1": 271, "symmetry": "Au (∥ b)", "relative_intensity": 0, "raman_active": false, "kinetic_energy": "O 40%, As 32%, Cu 28%", "motion": "bends As₂O₇ groups"}, {"frequency_cm-1": 272, "symmetry": "Ag", "relative_intensity": null, "raman_active": true, "kinetic_energy": "O 55%, As 23%, Cu 21%", "motion": "bends As₂O₇ groups"}, {"frequency_cm-1": 275, "symmetry": "Bg", "relative_intensity": null, "raman_active": true, "kinetic_energy": "O 72%, As 21%", "motion": "bends As₂O₇ groups"}, {"frequency_cm-1": 289, "symmetry": "Bu (⊥ b)", "relative_intensity": 8, "raman_active": false, "kinetic_energy": "O 96%", "motion": "bends As₂O₇ groups"}, {"frequency_cm-1": 308, "symmetry": "Bu (⊥ b)", "relative_intensity": 6, "raman_active": false, "kinetic_energy": "As 41%, O 36%, Cu 22%", "motion": "bends As₂O₇ groups"}, {"frequency_cm-1": 342, "symmetry": "Ag", "relative_intensity": null, "raman_active": true, "kinetic_energy": "O 60%, As 28%"}, {"frequency_cm-1": 371, "symmetry": "Ag", "relative_intensity": null, "raman_active": true, "kinetic_energy": "O 44%, As 32%, Cu 24%", "motion": "bends As₂O₇ groups"}, {"frequency_cm-1": 405, "symmetry": "Au (∥ b)", "relative_intensity": 15, "raman_active": false, "kinetic_energy": "O 76%, Cu 20%", "motion": "bends As₂O₇ groups"}, {"frequency_cm-1": 409, "symmetry": "Bg", "relative_intensity": null, "raman_active": true, "kinetic_energy": "O 60%, Cu 31%", "motion": "stretches Cu–O"}, {"frequency_cm-1": 420, "symmetry": "Bu (⊥ b)", "relative_intensity": 45, "raman_active": false, "kinetic_energy": "O 65%, Cu 21%", "motion": "bends As₂O₇ groups"}, {"frequency_cm-1": 478, "symmetry": "Ag", "relative_intensity": null, "raman_active": true, "kinetic_energy": "O 59%, As 40%", "motion": "bends As₂O₇ groups"}, {"frequency_cm-1": 479, "symmetry": "Bg", "relative_intensity": null, "raman_active": true, "kinetic_energy": "O 95%", "motion": "bends As₂O₇ groups"}, {"frequency_cm-1": 507, "symmetry": "Au (∥ b)", "relative_intensity": 39, "raman_active": false, "kinetic_energy": "O 90%", "motion": "bends As₂O₇ groups"}, {"frequency_cm-1": 764, "symmetry": "Bu (⊥ b)", "relative_intensity": 89, "raman_active": false, "kinetic_energy": "O 87%", "motion": "stretches As–O"}, {"frequency_cm-1": 829, "symmetry": "Ag", "relative_intensity": null, "raman_active": true, "kinetic_energy": "O 86%", "motion": "stretches As–O antisymmetrically"}, {"frequency_cm-1": 838, "symmetry": "Bu (⊥ b)", "relative_intensity": 68, "raman_active": false, "kinetic_energy": "O 89%", "motion": "stretches As–O"}, {"frequency_cm-1": 869, "symmetry": "Au (∥ b)", "relative_intensity": 100, "raman_active": false, "kinetic_energy": "O 82%, As 18%", "motion": "stretches As–O antisymmetrically"}, {"frequency_cm-1": 873, "symmetry": "Bg", "relative_intensity": null, "raman_active": true, "kinetic_energy": "O 80%, As 19%", "motion": "stretches As–O antisymmetrically"}, {"frequency_cm-1": 879, "symmetry": "Ag", "relative_intensity": null, "raman_active": true, "kinetic_energy": "O 94%", "motion": "stretches As–O symmetrically"}, {"frequency_cm-1": 957, "symmetry": "Bu (⊥ b)", "relative_intensity": 63, "raman_active": false, "kinetic_energy": "O 97%", "motion": "stretches As–O antisymmetrically"}]}}, "structure": {"cell": {"a": 7.231, "b": 8.247, "c": 4.89, "beta": 111.35}, "sites": [["Cu", "4g", 0, 0.3136, 0], ["As", "4i", 0.2061, 0, 0.4049], ["O", "2c", 0, 0, 0.5], ["O", "4i", 0.3982, 0, 0.7334], ["O", "8j", 0.2072, 0.1676, 0.2158]], "relaxed_in": "r²SCAN", "starting_structure": "a calculated one from the Materials Project"}, "ground_state": {"method": "r²SCAN", "program": "dft", "energy_above_hull_meV_per_atom": 12, "magnetic_order": "antiferromagnetic"}, "notes_on_the_results": {"notes": ["The second strongest line, at 764 cm⁻¹, is 89% as strong as the strongest, so a small error could make them change places. No line or strength counts as a value, since the structure is unstable.", "The Born charges, as means over directions and each element's atoms, are 2.20 for Cu, 4.10 for As and −1.80 for O. A line's dipole needn't follow from the mean Born charges, since their principal values run from 1.58 to 2.71 for Cu and from −4.28 to −1.03 for O.", "An imaginary frequency means that in r²SCAN the crystal would distort along that vibration. Moving the atoms along the vibration at 77i cm⁻¹ would lower the space group to C2.", "The remaining notes are on the crystal's structure and ground state.", "Another structure of this formula, a measured one (COD 4505377) in space group C2/c, lies 10 meV per atom below the crystal.", "Without a U, the gap in r²SCAN of a compound with moments on an open d shell can be several times too narrow."]}, "run_times": {"this_property": ["r²SCAN finite-difference Γ-point phonons with their ground state (22 atoms, 60 k-points, spin-polarised): 27 min on 16 vCPUs (AMD EPYC).", "r²SCAN single point with Berry-phase polarisation, 20 runs (22 atoms, 96 k-points, spin-polarised): 79 s to 2.9 min each on 16 vCPUs (AMD EPYC), summing to 46 min.", "HSE06 single point (22 atoms, 20 k-points, spin-polarised): 37 s on 16 vCPUs (AMD EPYC).", "HSE06 DFPT permittivity and Born charges with their ground state (22 atoms, 20 k-points, further k-points of its own for the field's response, spin-polarised): 4.0 min on 32 vCPUs (AMD EPYC).", "Together these used 22 vCPU-hours."]}}